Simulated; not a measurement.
{"formula": "NaPmTe2", "space_group": "R-3m", "property": "relaxed structure and formation energy", "method": {"name": "r²SCAN+rVV10", "program": "our DFT code"}, "notes": ["A learned potential took the relaxation's first steps, and DFT finished it. No distortion of lower symmetry was looked for, except any that an order of spins or orbitals brings, so the crystal may be unstable against one.", "The values with spin–orbit coupling rest on a further run, with no atom moved. All the others leave it out. In our tests on six compounds, our DFT code and VASP differed by 0.01 eV per atom on average in the coupling's effect on the formation energy.", "The hull is built from a list of measured and predicted phases of these elements, in the same method. Most of those were relaxed by a learned potential and then loosely by DFT, which in a few left the potential's cell as it was.", "The density takes Pm's mass number as 145.", "The formation energy is relative to bcc Na, double hcp Pm and trigonal Te.", "Pm is calculated as trivalent, with its 4f electrons held in the core, so their moment and levels are left out. Its PAW file is pslibrary's, regenerated with an added f projector that was set by agreement with VASP.", "Holding 4f in the core leaves false steps in formation energy from one lanthanide to the next. The energy above the hull mostly cancels these steps. A frozen 4f shell overstates the lanthanides' contraction. In our r²SCAN tests against measured cells, insulators' volumes were typically 2% too large with Pr or Nd and 1 to 2% too small with Dy to Tm, against 0.5% too large with Y, La or Lu.", "Promethium has no stable isotope, so this crystal is radioactive.", "The gap in r²SCAN+rVV10 is typically 20 to 30% too narrow, by our tests.", "With spin–orbit coupling a gap in r²SCAN+rVV10 is usually too narrow, so it needn't be nearer the real one than the gap without.", "Its values with spin–orbit coupling are our DFT code's without it, plus the changes that VASP finds in r²SCAN, since our DFT code can't add it with our PAW files that hold 4f electrons in the core."], "caution": "Some of these results are doubtful; see the notes after them.", "structure": {"cell": {"a": 4.487, "c": 22.311}, "sites": [["Na", "3a", 0, 0, 0], ["Pm", "3b", 0, 0, 0.5], ["Te", "6c", 0, 0, 0.2472]], "relaxed_in": "r²SCAN+rVV10", "before_relaxation": {"source": "a calculated one from the Open Quantum Materials Database", "space_group": "R-3m", "cell": {"a": 4.507, "c": 22.649}, "sites": [["Na", "3a", 0, 0, 0], ["Pm", "3b", 0, 0, 0.5], ["Te", "6c", 0, 0, 0.2459]]}}, "values": {"formation_energy_eV_per_atom": -1.58, "energy_above_hull_meV_per_atom": 0, "band_gap_eV": 1.37, "gap_is_direct": false, "least_direct_gap_eV": 2.35, "density_g_per_cm3": 5.42, "volume_Å3_per_atom": 32.42, "magnetic_order_without_4f_moments": "none", "formation_energy_with_spin_orbit_eV_per_atom": -1.567, "band_gap_with_spin_orbit_eV": 1.08, "least_direct_gap_with_spin_orbit_eV": 2.07, "dimensions_of_bonding": 3, "is_polar": false, "nearest_neighbours_Å": {"Pm–Te": 3.15, "Na–Te": 3.23}, "neighbours": {"Na": "6 Te at 3.23 Å [NaTe₆ octahedron]", "Pm": "6 Te at 3.15 Å [PmTe₆ octahedron]", "Te": "3 Pm at 3.15 Å and 3 Na at 3.23 Å"}, "lowest_mixture_of_other_formulas": [{"formula": "Pm2Te3", "space_group": "Pnma", "share_of_atoms": 0.625, "formation_energy_eV_per_atom": -1.732, "structure_is_by_analogy": true}, {"formula": "Na2Te", "space_group": "Fm-3m", "share_of_atoms": 0.375, "formation_energy_eV_per_atom": -1.104, "structure_is_from": "the Materials Project"}], "energy_above_that_mixture_meV_per_atom": -84}, "notes_on_the_results": {"notes": ["Through its 6 Te, Na shares edges with 6 Na and 6 Pm, and corners with 6 Pm. Through its 6 Te, Pm shares edges with 6 Na and 6 Pm, and corners with 6 Na.", "Another structure of this formula, one built by analogy with a form of NaPrTe₂, in space group Fd-3m, lies 1 meV per atom above the crystal, which counts as a tie, and has nearly the same volume.", "The relaxed crystal is itself among the listed phases, one built by analogy with a form of NaSmTe₂.", "No moments survive from a start with parallel spins.", "The band gap is indirect, from Γ to the zone-boundary point k = (0, 0.5, 1). The least direct gap lies at the zone-boundary point k = (0, 0.5, 1). Here k is in the reciprocal axes of the conventional cell.", "In VASP's r²SCAN, the gap with spin–orbit coupling is 1.11 eV, against 1.40 eV without it. Its band edges weren't searched for again with spin–orbit coupling, so its gap with that may be too wide."], "on_the_method": {"known_error": "On compounds with a large volume per atom in our tests, it missed measured formation enthalpies by 0.06 eV per atom and volumes by 1.7% on average. Its competing phases and elements may have used any of our builds. Put on one zero, their energies agreed within 0.13 meV per atom in nine of ten, but about one magnetic run in fifty ended in another state."}}, "run_times": {"relaxation_and_ground_state": ["The learned potential PET-OMat, first guess at the structure, which DFT may not use (4 atoms): 11 s on 4 vCPUs (AMD EPYC).", "Our DFT code, r²SCAN+rVV10 single point, 2 runs (4 atoms): 10 s (338 k-points) and 11 s (64 k-points, spin-polarised) on 4 vCPUs (Intel Xeon).", "Our DFT code, r²SCAN+rVV10 relaxation (4 atoms, 64 k-points, 5 steps): 13 s on 4 vCPUs (Intel Xeon).", "Our DFT code, r²SCAN+rVV10 single point with band energies, 2 runs (4 atoms, 64 k-points): 8 s (bands at 9 k-points) and 12 s (bands at 69 k-points) on 4 vCPUs (Intel Xeon)."]}}